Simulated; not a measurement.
{"formula": "Ba8PtAgAu2", "space_group": "P2/m", "property": "orbital make-up of the electronic states", "method": {"name": "r²SCAN, with Löwdin's projections of the states", "program": "our DFT code", "known_error": "In our tests on 61 crystals, our DFT code and VASP agreed within 0.05 eV on a centre and 1 point on a share nine times in ten, but another choice of orbitals often changes a share by 10 to 60% of itself, and typically moves a centre by 0.1 eV, or by 0.3 for an early metal's d and 0.7 for a metal's p."}, "notes": ["Our DFT code projects the states on free atoms' orbitals, made orthogonal by Löwdin's method, and our own script averages over energy, so counts and shares are approximate.", "A shell's centre is the mean energy of the middle 80% of its filled states, over all its element's atoms, and its marks are the means around their 10% and 90% points. Its count includes its share of the bonds, so a formally empty shell has one too.", "Energies are from the Fermi level, and states are counted down to −12 eV, or −17 for Ba 5p. A shell may have gaps between its marks, so its centre is a mean and needn't be a level. Weight in a distant band can pull a mark far out, and the centre too.", "Densities of states are of both spins, and are converged to about 5%, except beside narrow peaks and in dips. Those at the Fermi level are averaged over about 0.1 eV, so beside a steep edge they take in its tail.", "The rest of the states lies in shells that aren't named, such as most elements' outer s, or in no orbital, as between the atoms. Most metals' empty p shells aren't projected on, so their neighbours' counts and shares take in part of that weight.", "The empty d shell of Ba is projected on for the shares, and not for the counts.", "The d shell of Ba is wide enough to take in part of the neighbours' states, so its weight at the Fermi level can be too high.", "These states are calculated without spin–orbit coupling, which would split Au 5d, Ba 5p and Pt 5d."], "structure": {"cell": {"a": 7.675, "b": 9.661, "c": 7.844, "beta": 90.14}, "sites": [["Ba", "2m", 0.2725, 0, 0.6926], ["Ba", "2n", 0.2854, 0.5, 0.6768], ["Ba", "4o", 0.2157, 0.2353, 0.1808], ["Pt", "1a", 0, 0, 0], ["Ag", "1b", 0, 0.5, 0], ["Au", "2l", 0.5, 0.2458, 0.5]], "relaxed_in": "r²SCAN", "starting_structure": "a calculated one from the Alexandria database"}, "values": {"filled_shells": {"Ba 5p": {"electrons_per_atom": 6.0, "centre_eV": -14.59, "lower_mark_eV": -14.8, "upper_mark_eV": -14.4}, "Pt 5d": {"electrons_per_atom": 9.5, "centre_eV": -3.08, "lower_mark_eV": -3.2, "upper_mark_eV": -3.0}, "Ag 4d": {"electrons_per_atom": 9.9, "centre_eV": -5.23, "lower_mark_eV": -5.3, "upper_mark_eV": -5.2}, "Au 5d": {"electrons_per_atom": 9.8, "centre_eV": -4.86, "lower_mark_eV": -4.9, "upper_mark_eV": -4.8}}, "states_at_the_fermi_level_per_eV_per_atom": 0.78, "mean_states_per_eV_per_atom_in_ranges_from_the_fermi_level": {"−1.5 to 0 eV": 0.61, "−0.3 to 0 eV": 0.6, "0 to 0.3 eV": 0.89, "0 to 1.5 eV": 1.49}, "shares_at_the_fermi_level_percent": {"Ba 5d": 64, "Pt 5d": 1, "the rest": 35}, "states_at_the_fermi_level_per_eV_per_atom_of_its_element": {"Ba 5d": 0.75, "Pt 5d": 0.056, "Ag 4d": 0.014, "Au 5d": 0.022}}, "ground_state": {"method": "r²SCAN", "program": "our DFT code", "energy_above_hull_meV_per_atom": 16, "magnetic_order": "none"}, "notes_on_the_results": {"notes": ["Within 1.5 eV of the Fermi level the density of states, per eV and atom and averaged over about 0.1 eV, is highest (2.48) at +0.65 eV. It stays above half of that from +0.43 to +1.18 eV. Unaveraged, it is under 0.002, as in a gap or a very light band, from about −2.67 to −1.37 eV."]}, "run_times": {"this_property": ["Our DFT code, r²SCAN single point with density of states, 2 runs (12 atoms, 100 k-points, 567-point k-mesh for the density of states): 68 s each on 16 vCPUs (AMD EPYC).", "Of these, the runs added for the analysis of the shells (methods run: r²SCAN) used 18 vCPU-minutes.", "Of these, the runs added for the analysis of the Fermi level (methods run: r²SCAN) used 18 vCPU-minutes.", "A calculation may also rest on runs that weren't added for it."]}}